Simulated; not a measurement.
{"subject": "Diffusion of one Ga adatom on bare β-Si₃N₄(0001)", "series": ["Adatoms on bare β-Si₃N₄(0001), in which the adatom changes", "Ga adatoms on bare faces of compounds and semiconductors, in which the substrate changes"], "substrate": "The cell has H₁₈N₆₀Si₄₅ and one adatom, in 13.16 × 13.16 Å at 120°, and is 22.8 Å high. The slab was cut from the bulk crystal, with five atomic planes. Its lowest layers are held at the bulk's places, and their cut bonds are capped with H. Its top was annealed with the learned potential PET-MAD-S 1.6, and r²SCAN+rVV10 then chose among several forms. Its lattice constants are r²SCAN+rVV10's. This is the cleaved face, whose threefold Si and twofold N atoms have states in the gap. The crystal's own narrow channels run straight through the slab, to its held back. So a structure in which the slab's atoms have moved far can count some of that gain as binding. The clean slab was relaxed in each semilocal method, also from one random shake, which found nothing lower by over 0.02 eV.", "method": {"r²SCAN+rVV10": "Plane-wave PAW in the DFT code, with a cutoff of 510 eV (the middle of a smooth one), 2 × 2 k-points centred on Γ, Gaussian smearing of 0.01 eV extrapolated to zero, and a dipole correction. Spin is collinear, with a free moment. Each site and saddle is converged to 0.03 eV/Å on DFT's own forces, and each saddle's DFT curvature along its path is negative or nearly zero, unless a doubt says otherwise. Forces had an SCF tolerance of 1e-6 eV an atom, which is looser than the default. Each energy had the default, and the program's search for lower electronic states.", "rev-vdW-DF2": "Converged in the same way in the same cell, with a cutoff of 510 eV. Its points began at r²SCAN+rVV10's, and it had no search of its own for other sites or paths.", "PBEsol": "Converged in the same way in the same cell, with a cutoff of 510 eV. r²SCAN+rVV10's points didn't give its barriers, so it had a search of its own, from those paths.", "HSE06+D3(BJ)": "Single points on r²SCAN+rVV10's structures, at 510 eV, with the search for lower electronic states. D3 has its published weights, under which its coefficients can jump along a path, so the barriers are HSE06's without it. Only each route's highest saddle was repeated.", "search": "The learned potential PET-MAD-S v1.6.0 and then PET-OMat-S v1.0.0, corrected to this case's 123 r²SCAN+rVV10 points, proposed the structures. From 17 unlike places it found 3 sites and traced 3 paths between sites. Exchange with the surface's atoms isn't covered. Every energy here is DFT's, but which sites a saddle joins, and the stability of each point in other directions, rest on that corrected potential. Further rounds let routes stop at minima beneath the surface that lie above the lowest site, but DFT converged no lower route, so the sites and routes are the earlier rounds'.", "left_out": "The energies have no zero-point or thermal part, and no spin–orbit coupling. The cell is neutral, and the surface has no defects but those named."}, "known_errors": ["Against 87 measured barriers on flat faces, mostly of metals, r²SCAN+rVV10's median error is 26% (0.08 eV), more often too high than too low, which misses our mark of 20%. Between cases that share an adatom or a substrate and differ by over 0.1 eV, it has the right order in 169 of 186 pairs, with a mean error of 47% of the mean difference. The measurements have errors too, and those of different laboratories sometimes differ severalfold. Only 9 of them aren't on metals (Ge(001), Si(001), TiO2(110), graphene), and there the median error is 31% (0.09 eV), or 26% in PBEsol.", "Against 26 measured adsorption energies of metal atoms, nearly all on metals, r²SCAN+rVV10's median error is 26% (0.53 eV; always guessing the measured median gives 15%), and it binds too strongly in 21. That misses our mark of 10%.", "A harder search from other starts, begun on another potential, was made for 19 random cases of this sort (4 slower ones, on the less symmetric faces above all, had not ended, and may do worse). It changed 1 of 18 barriers by over 0.03 eV (+0.12 eV), and 3 more had a value in only one of the searches. Rearranged structures are only met by chance, and it met one over 0.1 eV below the usual search's lowest in 4 of those cases. In one its lowest site was 0.1 eV (3%) lower.", "Thicker or wider slabs of this sort weren't tried with an adatom."], "meanings": "An adsorption energy is from the clean slab and the free atom, and is negative where the atom binds. A barrier for hopping is the highest saddle on the lowest route that was found from the adatom's lowest site to a copy of it, less that site's energy. A structure counts as rearranged, and not as a site, if an atom of the slab has left its place, or if the adatom lies over 2 Å below where it would touch the slab from above (by covalent radii).", "doubts": ["Some of these results are doubtful; see the notes after them."], "energies_eV": {"barrier for hopping, in the easiest direction": {"r²SCAN+rVV10": 0.62, "rev-vdW-DF2": 0.427, "PBEsol": 0.522, "HSE06": 0.814}, "adsorption energy": {"r²SCAN+rVV10": -3.165, "rev-vdW-DF2": -2.946, "PBEsol": -3.093, "HSE06+D3(BJ)": -3.194}, "adsorption energy in the rearranged structure": {"r²SCAN+rVV10": -3.508}}, "agreement_between_methods": ["The barrier for hopping spans 0.387 eV among these 4 methods, or 65% of their mean size.", "The adsorption energy spans 0.248 eV among these 4 methods, or 8% of their mean size.", "They agree on the sign of each energy that more than one of them gives."], "rates_per_second": {"about": "At 25, 100, 250 and 400 °C, for crossing one copy of that saddle from the site that its barrier counts from, by transition-state theory with no tunnelling or recrossing. The prefactors haven't been checked against measurements, and an error of 0.1 eV in a barrier changes a rate 49-fold at 25 °C and 5.6-fold at 400 °C.", "hopping, in the easiest direction": {"prefactor": "6.2e12, 7.8e12, 1.1e13, 1.4e13 (assumed to be kT/h, so these rates may be tenfold off or more)", "r²SCAN+rVV10": "2.1e2, 3.3e4, 1.2e7, 3.2e8", "rev-vdW-DF2": "3.8e5, 1.3e7, 8.4e8, 8.9e9", "PBEsol": "9.3e3, 6.9e5, 1.0e8, 1.7e9", "HSE06": "1.1e-1, 7.9e1, 1.6e5, 1.1e7", "fastest_over_slowest": "3.5e6, 1.7e5, 5.3e3, 7.9e2"}}, "routes_in_r²SCAN+rVV10": {"barrier for hopping, in the easiest direction": "Routes of this height span the whole plane. On the corrected potential one of them has 4 moves, of 0.3, 3.9, 0.3 and 3.6 Å, and advances by (0.0, -7.6) Å. At its highest saddle it is mostly the surface's atoms that move."}, "sites_and_saddles_in_r²SCAN+rVV10": {"lowest site": {"nearest_neighbours_A": "1 N at 2.06, 1 Si at 2.54", "height_over_the_clean_slab's_outermost_atom_A": 1.3, "most_displaced_atom_of_the_slab": "Si, by 0.31 Å", "adatom's_Bader_charge_e": 0.56, "adatom's_Hirshfeld_moment_muB": 0.53, "cell's_moment_muB": 1.0, "highest_filled_and_lowest_empty_level_at_the_sampled_k_points_from_the_vacuum_eV": {"r²SCAN+rVV10": [-5.22, -3.76], "HSE06+D3(BJ)": [-5.47, -3.56]}, "atoms_around_the_adatom_A": "Ga 0.00 0.00 0.00; N -0.22 -1.37 -1.53; Si -1.02 1.75 -1.53; Si 0.28 -0.56 -3.00; N -0.40 1.01 -3.02; N 2.23 1.96 -1.51; Si -1.01 -2.77 -1.78; N 1.99 -0.42 -2.96; N -2.64 1.94 -1.53; N -0.21 3.37 -1.30; Si 1.44 3.34 -1.76; Si 2.69 1.17 -2.92"}, "saddle of the hop": {"energy_over_the_lowest_site_eV": 0.62, "nearest_neighbours_A": "1 N at 2.11, 1 N at 2.83, 1 Si at 2.99", "height_over_the_clean_slab's_outermost_atom_A": 1.11, "most_displaced_atom_of_the_slab": "Si, by 0.22 Å", "adatom's_Bader_charge_e": 0.63, "adatom's_Hirshfeld_moment_muB": 0.11, "cell's_moment_muB": 1.0, "highest_filled_and_lowest_empty_level_at_the_sampled_k_points_from_the_vacuum_eV": {"r²SCAN+rVV10": [-4.9, -4.57], "HSE06+D3(BJ)": [-4.86, -4.38]}, "adatom's_rough_share_of_the_motion_along_the_path": 0.07, "atoms_around_the_adatom_A": "Ga 0.00 0.00 0.00; N 0.18 1.59 -1.38; N -0.06 -0.80 -2.71; Si 0.66 0.77 -2.82; N -2.24 -1.80 -1.34; N 1.88 -2.23 -1.32; Si -1.79 -1.00 -2.75; Si -0.62 2.99 -1.60; Si 0.97 -2.22 -2.73; Si -3.09 1.41 -1.42; Si 3.37 0.68 -1.41; N 2.37 0.54 -2.83; N -2.43 0.62 -2.82; N -2.26 2.97 -1.10"}, "other site 1": {"energy_over_the_lowest_site_eV": 0.074, "nearest_neighbours_A": "1 N at 1.87, 1 Si at 2.52", "height_over_the_clean_slab's_outermost_atom_A": 1.03, "most_displaced_atom_of_the_slab": "Si, by 0.38 Å", "adatom's_Bader_charge_e": 0.73, "adatom's_Hirshfeld_moment_muB": 0.04, "cell's_moment_muB": 1.0, "highest_filled_and_lowest_empty_level_at_the_sampled_k_points_from_the_vacuum_eV": {"r²SCAN+rVV10": [-5.37, -4.47]}, "atoms_around_the_adatom_A": "Ga 0.00 0.00 0.00; N 0.01 -1.36 -1.28; Si -0.83 1.94 -1.37; Si 0.51 -0.56 -2.74; N -0.18 1.05 -2.73; Si -1.05 -2.71 -1.21; N 2.41 2.01 -1.24; N -2.44 2.04 -1.26; N 2.21 -0.36 -2.70; N 0.00 3.46 -1.03; Si 1.67 3.41 -1.49; Si 2.90 1.22 -2.66"}, "rearranged structure": {"energy_over_the_lowest_site_eV": -0.343, "nearest_neighbours_A": "1 N at 1.98, 1 N at 2.03, 1 Si at 2.35, 1 Si at 2.52", "height_over_the_clean_slab's_outermost_atom_A": 0.56, "most_displaced_atom_of_the_slab": "Si, by 1.64 Å, with its neighbours 1 N at 1.70, 1 N at 1.76, 1 N at 1.77, 1 Ga at 2.35 Å", "adatom's_Bader_charge_e": 0.83, "adatom's_Hirshfeld_moment_muB": 0.0, "cell's_moment_muB": 1.0, "highest_filled_and_lowest_empty_level_at_the_sampled_k_points_from_the_vacuum_eV": {"r²SCAN+rVV10": [-5.26, -3.29]}, "atoms_around_the_adatom_A": "Ga 0.00 0.00 0.00; N -0.17 1.95 -0.29; N 1.84 0.30 -0.80; Si -1.67 -1.39 -0.88; Si 1.35 1.87 -1.01; N -0.71 -0.88 -2.28; N -0.86 -2.95 -0.90; Si 0.11 -2.44 -2.29; Si 2.50 -0.59 -2.15; N -3.27 -0.80 -0.83; Si -1.12 3.20 -0.96; N 1.80 -2.18 -2.12; Si -1.09 0.03 -3.70; N -0.36 1.61 -3.66; N 1.84 2.71 -2.35"}}, "in_the_other_searches": {"PBEsol": {"lowest site": {"nearest_neighbours_A": "1 N at 2.26, 1 Si at 2.55, 1 N at 2.61, 1 Si at 3.00", "size_of_the_adatom's_moment_muB": 0.49}, "saddle of the easiest hop": {"nearest_neighbours_A": "1 N at 2.20, 1 N at 2.70, 1 Si at 2.98", "size_of_the_adatom's_moment_muB": 0.1}}}, "clean_surface": {"band_edges_on_a_Γ_centred_3x3_mesh_from_the_vacuum_eV": {"r²SCAN+rVV10": [-6.19, -3.34], "HSE06+D3(BJ)": [-6.75, -3.02]}, "the_same_at_the_k_points_of_the_adatom's_runs,_which_can_miss_the_edges": {"r²SCAN+rVV10": [-6.19, -3.35], "HSE06+D3(BJ)": [-6.75, -3.03]}}, "free_atom": {"moment_muB": {"r²SCAN+rVV10": 1.0, "rev-vdW-DF2": 1.0, "PBEsol": 1.0, "HSE06+D3(BJ)": 1.0}}, "notes_on_the_results": {"doubts": ["The search in PBEsol ended with a site or path that DFT hadn't converged and that might change a barrier.", "PBEsol converged on a lower minimum than the one given, which the search's last paths don't include, so it may have missed a lower site.", "The search met a structure in which the atom has gone beneath the surface, or displaced or reacted with its atoms, and which is 0.34 eV lower in r²SCAN+rVV10 and 0.52 eV lower in PBEsol. So any barriers are those of a metastable adatom, and the barrier to that structure, which wasn't calculated, may be lower.", "For the saddle of the hop, the program warned in HSE06+D3(BJ) that D3's coefficients switch near this geometry, which affects the adsorption energy."]}, "run_times": ["r²SCAN+rVV10 relaxation of a clean slab (123 atoms): 97 s on 16 vCPUs (AMD EPYC).", "search for sites and paths on the learned potential PET-MAD-S v1.6.0 (124 atoms): 1,258 s on 16 vCPUs (AMD EPYC).", "r²SCAN+rVV10 single points that steer the search in the DFT code, 13 runs (124 atoms): 9 to 26 s each on one H100.", "search for sites and paths on the learned potential PET-OMat-S v1.0.0, corrected to the DFT points so far, 16 runs (124 atoms): 296 to 7,409 s each on 16 vCPUs (AMD EPYC, Intel Xeon).", "r²SCAN+rVV10 points that settle a minimum, and its search for lower states, in the DFT code, 8 runs (124 atoms): 38 to 100 s each on one H100.", "r²SCAN+rVV10 points that settle a saddle, and its search for lower states, in the DFT code, 4 runs (124 atoms): 96 to 136 s each on one H100.", "r²SCAN+rVV10 single point of a clean slab, with the search for lower states, in the DFT code (123 atoms): 93 s on 16 vCPUs (AMD EPYC).", "r²SCAN+rVV10 states of a free atom in the DFT code (1 atoms): 92 s on 8 vCPUs (AMD EPYC).", "r²SCAN+rVV10 single point of a clean slab, for its band edges, in the DFT code (123 atoms): 9 s on one H200.", "rev-vdW-DF2 relaxation of a clean slab, 2 runs (123 atoms): 43 to 146 s each on 16 vCPUs (AMD EPYC).", "rev-vdW-DF2 single point of a clean slab, with the search for lower states, in the DFT code (123 atoms): 86 s on 16 vCPUs (AMD EPYC).", "rev-vdW-DF2 states of a free atom in the DFT code (1 atoms): 200 s on 8 vCPUs (AMD EPYC).", "rev-vdW-DF2 points that settle a saddle, and its search for lower states, in the DFT code (124 atoms): 89 s on one H100.", "rev-vdW-DF2 points that settle a minimum, and its search for lower states, in the DFT code, 2 runs (124 atoms): 62 to 71 s each on one H100.", "PBEsol relaxation of a clean slab, 2 runs (123 atoms): 29 to 96 s each on 16 vCPUs (AMD EPYC).", "PBEsol single point of a clean slab, with the search for lower states, in the DFT code (123 atoms): 79 s on 16 vCPUs (AMD EPYC).", "PBEsol states of a free atom in the DFT code (1 atoms): 43 s on 8 vCPUs (AMD EPYC).", "PBEsol points that settle a saddle, and its search for lower states, in the DFT code, 2 runs (124 atoms): 55 to 100 s each on one H100.", "PBEsol points that settle a minimum, and its search for lower states, in the DFT code, 7 runs (124 atoms): 37 to 71 s each on one H100.", "PBEsol single points that steer the search in the DFT code, 10 runs (124 atoms): 10 to 19 s each on one H100.", "HSE06+D3(BJ) single point of a clean slab, with the search for lower states, in the DFT code (123 atoms): 34 s on one H100.", "HSE06+D3(BJ) states of a free atom in the DFT code (1 atoms): 113 s on 8 vCPUs (AMD EPYC).", "HSE06+D3(BJ) single point of a clean slab, for its band edges, in the DFT code (123 atoms): 9 s on one H100.", "HSE06+D3(BJ) single points, with the search for lower states, in the DFT code (124 atoms): 60 s on one H100."]}